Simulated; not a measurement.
{"film": "amorphous In–Zn oxide (In:Zn = 2:1)", "defect": "two H in an oxygen vacancy", "method": "Plane-wave PAW DFT in VASP 6.6.1, with the potentials In_d, Ga_d_GW, Zn, O and H, at 450 eV, in a periodic amorphous cell of about 72 metal atoms, made self-consistent at the one k-point (¼, ¼, ¼). Each run begins with a rough one in PBEsol, which in a charged cell gives a BRMIX warning, as it starts from neutral atoms. Every run is a single point at a structure that r²SCAN relaxed in our DFT code, in a cell that a learned potential had quenched. A defect's structure is a minimum from a search about one site. It needn't be the lowest there, nor its charge the stable one. The cell has one defect for about 100 O, and a uniform background cancels any charge. Its O are matched to the perfect film's by the least movement, which also names any vacant site, and a distance from the defect is from the nearest of that site and its H. r²SCAN and LAK are meta-GGAs, and HSE06 is a screened hybrid. A quadrupole coupling, as NMR sees it, is C_Q = eQV_zz/h, where V_zz is the largest principal value in size of the electric field gradient at the nucleus, with the atoms at rest and no spin. η is that tensor's asymmetry, from 0 to 1, and near 1 the sign of C_Q means little. Q is 2.85783 for ²H, −25.58 for ¹⁷O, 772 for ¹¹⁵In, 107 for ⁷¹Ga and 122 for ⁶⁷Zn, in mb (Pyykkö, Mol. Phys. 116, 1328, 2018), the last good to 8%. The cores are frozen, so their polarisation is left out. The atoms described are any H, any hydroxyl's O, the nearest metal to any H on metal and, where electrons are trapped, the nearby metal or pair of metals whose spheres gain most s electrons in r²SCAN. Beside an H, those must also match the metals that hold the electrons in our DFT code. If that leaves no O or no metal, the most changed one is added, which is that within 4 Å whose 1s level the defect moves most, up or down. In, Ga and Zn count as bonded to O within 2.65, 2.35 and 2.5 Å, and to H within 2.45, 2.2 and 2.25, and H to O within 1.3.", "film's_making": "The film is modelled by 8 cubic, periodic and stoichiometric cells of 168 atoms, with no surface and no hydrogen of their own. A learned potential cooled each from a melt, at 30 K/ps from 1,900 to 700 K, at no pressure. Most compositions were cooled more slowly, but those like this one then tend to crystallise. r²SCAN relaxed the cells to zero pressure, though a cube keeps a shear stress of about 1 GPa, and aged them: it put a vacancy (neutral, and +2) or a proton at each O, or a hydride beside each metal atom, relaxed, undid that and relaxed again, and kept any form that was over 0.04 eV lower with no O–O or metal–metal bond. A wider search can still find lower ones. A sputtered or ALD film isn't made so, and its structure may differ.", "known_errors": "Against PySCF's r²SCAN with all electrons in 11 small molecules, the gradients at In, Ga and Zn were on average 10 to 12% too small with the usual potentials, and 2 to 4% with semicore ones, which free the next s and p shells. With either they were about 4% too small at O, and 3% too large at H. In four cells of amorphous InGaZnO₄, semicore potentials raised In's by 10%, Ga's by 9% and Zn's by 4%. No value here is corrected for that. In five defects' cells with the usual potentials, a cutoff of 600 eV or four k-points moved an element's in r²SCAN by under 1% on average. No larger cell was tried, and no second code has repeated a film.", "lab_check": "Against seven measured couplings of Zn, Ga and O in crystalline oxides and hydroxides, r²SCAN's median miss was 20%, which misses our bar of 15%, LAK's 20% and HSE06's 18%. r²SCAN's were 20 to 26% too small at three Ga, 43% at the one Zn, and up to 17% too large at three O. With semicore potentials, which we tried afterwards, its median miss was 18%. We found none at In or H, or in a film.", "series": "Quadrupole couplings: pairs of H in oxygen vacancies in amorphous In–Zn oxide (In:Zn = 2:1)", "cell": {"name": "cell 5, site 156", "atoms_with_no_defect": "In48 Zn24 O96", "side_Å": 12.98, "film's_density_g/cm³": 6.48}, "charge": "0", "hydrogen_is": "two H on metals", "metals_about_the_vacant_site_in_the_perfect_film": "In4", "atoms_within_4_Å_of_the_defect_or_described_below,_by_their_numbers_in_this_cell,_xyz_in_Å": "the vacant site: 0.23 -0.30 0.08; H 167: 0.00 0.00 0.00; H 168: -0.59 -0.96 -2.10; In 31: -1.18 1.21 -0.48; In 4: -2.16 -0.96 -3.00; In 41: 0.79 -2.30 -1.11; In 16: 2.00 0.14 1.40; O 147: 2.32 -1.36 0.01; O 103: -0.09 -3.25 -2.77; O 98: -0.29 -2.78 0.64; O 148: 0.29 0.26 2.69; O 117: -2.37 1.09 -2.22; In 2: -0.43 -1.69 2.36; O 161: 1.47 2.22 0.95; O 85: 1.17 0.21 -4.05; O 165: -2.77 -2.47 -0.79; O 133: -3.12 0.47 0.35; O 110: -0.08 2.76 -1.62; O 157: -1.62 2.58 1.01; O 107: -1.85 0.11 -4.89; Zn 50: 0.68 1.89 -3.28; O 135: -2.85 -2.67 -4.03; Zn 66: 0.00 -0.48 -5.47; Zn 71: -0.04 2.74 2.15; In 30: 1.48 -2.93 -4.12; O 136: 2.72 -2.19 -2.55; O 162: -2.47 -1.03 2.47; Zn 70: -1.71 -3.87 -0.04; Zn 49: -3.39 -1.43 0.71; O 127: -4.38 -0.96 -2.49; Zn 65: 1.23 3.63 -0.50; In 21: -2.79 1.20 2.42; O 149: 1.41 -2.79 2.86", "nuclei": [{"nucleus": "²H of atom 167", "is": "an H on metal", "neighbours_(and_how_many_O_each_metal_has)": "In at 1.75 Å (4 O), In at 2.45 Å (5 O); nearest O at 2.69 and 2.72 Å", "C_Q_MHz": {"r²SCAN": 0.059, "LAK": 0.062, "HSE06": 0.06}, "η": {"r²SCAN": 0.11, "LAK": 0.12, "HSE06": 0.1}}, {"nucleus": "²H of atom 168", "is": "an H on metal", "neighbours_(and_how_many_O_each_metal_has)": "In at 1.81 Å (4 O), In at 2.16 Å (5 O); nearest O at 2.44 and 2.71 Å", "C_Q_MHz": {"r²SCAN": 0.055, "LAK": 0.058, "HSE06": 0.057}, "η": {"r²SCAN": 0.19, "LAK": 0.2, "HSE06": 0.18}}, {"nucleus": "¹⁷O of atom 103", "is": "the most changed O within 4 Å", "neighbours_(and_how_many_O_each_metal_has)": "In at 2.10 Å (5 O), In at 2.11 Å (5 O), In at 2.14 Å (5 O)", "from_the_defect_Å": 2.44, "in_the_perfect_film": "In at 2.13 Å (6 O), In at 2.14 Å (5 O), In at 2.17 Å (6 O)", "moved_from_there_Å": 0.99, "in_the_perfect_film_in_r²SCAN": {"C_Q_MHz": 4.51, "η": 0.43}, "C_Q_MHz": {"r²SCAN": 4.8, "LAK": 4.48, "HSE06": 5.01}, "η": {"r²SCAN": 0.55, "LAK": 0.56, "HSE06": 0.56}}, {"nucleus": "¹¹⁵In of atom 31", "is": "the nearest metal to an H on metal", "neighbours": "O at 2.07, 2.11, 2.21 and 2.24 Å; H at 1.75 Å; nearest metal Zn at 3.25 Å", "from_the_defect_Å": 1.75, "in_the_perfect_film": "O at 2.07, 2.07, 2.11, 2.20 and 2.22 Å; nearest metal Zn at 3.23 Å", "moved_from_there_Å": 0.09, "in_the_perfect_film_in_r²SCAN": {"C_Q_MHz": 106, "η": 0.97}, "C_Q_MHz": {"r²SCAN": -216, "LAK": -212, "HSE06": -222}, "η": {"r²SCAN": 0.77, "LAK": 0.78, "HSE06": 0.79}}, {"nucleus": "¹¹⁵In of atom 4", "is": "the nearest metal to an H on metal", "neighbours": "O at 2.10, 2.19, 2.21 and 2.28 Å; H at 1.81 Å; nearest metal In at 3.02 Å", "from_the_defect_Å": 1.81, "in_the_perfect_film": "O at 2.10, 2.12, 2.17, 2.24, 2.35 and 2.50 Å; nearest metal In at 3.00 Å", "moved_from_there_Å": 0.23, "in_the_perfect_film_in_r²SCAN": {"C_Q_MHz": -225, "η": 0.65}, "C_Q_MHz": {"r²SCAN": -259, "LAK": -258, "HSE06": -268}, "η": {"r²SCAN": 0.64, "LAK": 0.64, "HSE06": 0.65}}], "other_atoms_within_4_Å": {"columns": "the atom (and its neighbours), its distance from the defect in Å, C_Q in MHz in the perfect film in r²SCAN, the same here in r²SCAN, LAK and HSE06, and η here in r²SCAN", "rows": ["In 41 (5 O and 1 H, was 6 O) 2.16 123 -272 -269 -289 0.95", "In 16 (5 O and 1 H, was 6 O) 2.26 -130 -150 -151 -160 0.42", "O 147 (In3, was In4) 2.35 4.25 5.34 4.88 5.69 0.43", "O 98 (In2Zn2) 2.60 2.15 3.13 2.96 3.30 0.85", "O 148 (In3, was In3Zn) 2.67 4.48 4.83 4.48 5.08 0.44", "O 117 (In4) 2.71 2.92 -2.09 -1.95 -2.23 0.41", "In 2 (5 O, was 6 O) 2.75 -185 -120 -120 -127 0.48", "O 161 (In2Zn2) 2.83 3.89 4.10 3.85 4.27 0.32", "O 85 (InZn2) 2.88 4.50 4.53 4.31 4.65 0.27", "O 165 (InZn2, was In2Zn2) 2.96 -2.39 2.70 -2.50 2.85 0.96", "O 133 (In3Zn) 3.17 -2.14 -1.95 -1.83 -2.12 0.75", "O 110 (In2Zn2) 3.20 -2.02 -1.93 -1.93 -1.97 0.87", "O 157 (In3Zn) 3.21 1.73 1.55 -1.42 1.63 0.94", "O 107 (In3Zn) 3.25 2.52 2.67 2.53 2.81 0.53", "Zn 50 (4 O) 3.34 -22.3 -22.4 -22.6 -23.8 0.14", "O 135 (In3Zn) 3.43 2.89 2.97 2.78 3.12 0.76", "Zn 66 (4 O) 3.46 19.4 19.2 19.7 19.5 0.41", "Zn 71 (4 O, was 5 O) 3.48 24.1 30.0 30.6 30.3 0.19", "In 30 (5 O) 3.50 143 141 141 149 0.80", "O 136 (In4) 3.56 2.57 2.72 2.51 2.96 0.35", "O 162 (In3Zn) 3.64 1.26 1.25 1.23 1.38 0.35", "Zn 70 (4 O) 3.73 21.4 25.8 26.2 26.2 0.26", "Zn 49 (4 O) 3.75 17.8 18.9 19.2 19.5 0.33", "O 127 (In3Zn) 3.81 2.06 1.87 1.69 2.07 0.45", "Zn 65 (4 O) 3.87 12.8 15.4 15.8 15.6 0.63", "In 21 (6 O) 3.89 90 91 90 96 0.74", "O 149 (In3Zn) 3.92 -3.01 -3.18 -3.05 -3.38 1.00"]}, "run_times": ["r²SCAN ground state, with core levels and field gradients, in VASP, 2 runs (168 to 169 atoms): 785 to 950 s each on 16 vCPUs (AMD EPYC).", "LAK ground state, with core levels and field gradients, in VASP (169 atoms): 801 s on 16 vCPUs (AMD EPYC).", "HSE06 ground state, with core levels and field gradients, in VASP (169 atoms): 2,415 s on 16 vCPUs (Intel Xeon)."]}